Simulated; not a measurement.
{"material": "amorphous Hf₃₄Al₃₁Si₂₉La₆ oxynitride with 13% N", "family": "amorphous high-κ oxides", "design": {"base": "Hf", "second": "Al", "second_percent": 31, "third": "Si", "third_percent": 29, "fourth": "La", "fourth_percent": 6, "nitrogen": 13}, "nominal_atomic_percent": {"Al": 11.46, "Hf": 12.57, "La": 2.22, "N": 8.19, "O": 54.83, "Si": 10.72}, "method": "One cell of this glass, which learned potentials quenched from the melt and DFT then relaxed. One cell's values scatter about the glass's. Springs kept the hot anions from pairing. So fast a quench leaves more disorder than a real glass has, and the composition may really crystallise or unmix. VASP then calculated the cells in r²SCAN+rVV10 at one k-point, without spin. A cell counts as relaxed if no force is over 0.15 eV/Å. A learned potential proposes how the ions follow a strain or a field, and directions in which it slides are pinned. That can leave one cell's modulus a fifth too high. The moduli are Voigt's averages, an upper bound. Neighbours are counted within 1.32 times the cation's usual distance to its three nearest anions, and their means are over the cations. The mean bond length averages each kind of bond's median. The formation energy is from the elements' crystals and molecules, whose runs had their own cutoff and k-meshes, with no correction. The electrons' responses are plain r²SCAN's. The spectrum is of independent electrons on a finer mesh, with the empty bands raised by HSE06's shift. Tauc's line is fitted where α is 30,000 to 200,000 per cm, and no gap is given where it ends well below the cells' lowest transitions. The index is at 633 nm, from ε∞ in a finite field, with that spectrum's dispersion.", "check_against_measurements": {"summary": "Against measurements on dense films and bulk glasses of oxides and oxynitrides, this method's mean error, and its root-mean-square error in a change, were: density 1% low and 5% (45 cases); Young's modulus 18% low and 21% (29 cases); index 1% high and 3% (34 cases); dielectric constant κ 3% low and 37% (76 cases); Tauc gap 13% low and 23% (31 cases, and 1 with no value). Over amorphous materials of all sorts, they were 1% high and 2% for 50 bond lengths, and 1% high and 13% for 53 coordination numbers. No formation energy or thermal conductivity was compared.", "properties": {"density": {"bar": "met", "least_change_taken_as_resolved": "12%"}, "Young's modulus": {"bar": "missed, with an error in a change of 21% (23% among films), against a bar of 11% and 64% for predicting no change", "least_change_taken_as_resolved": "26%"}, "refractive index": {"bar": "missed, with an error in a change of 4.1% among films, against a bar of 3.5% and 19% for predicting no change", "least_change_taken_as_resolved": "7%"}, "dielectric constant κ": {"bar": "missed, with an error in a change of 37% (45% among films), against a bar of 15% and 90% for predicting no change", "least_change_taken_as_resolved": "57%"}, "Tauc gap": {"bar": "missed, with an error in a change of 23%, against a bar of 9% and 39% for predicting no change", "least_change_taken_as_resolved": "26%"}, "mean bond length": {"bar": "missed, with an error in a change of 2.7% among films, against a bar of 2% and 22% for predicting no change", "least_change_taken_as_resolved": "4%"}, "mean coordination number": {"bar": "missed, with an error in a change of 13% (15% among films), against a bar of 10% and 69% for predicting no change", "least_change_taken_as_resolved": "17%"}}}, "atoms_in_the_cell": {"Al": 12, "Hf": 13, "La": 2, "N": 8, "O": 57, "Si": 11}, "density_g_per_cm3": 5.558, "youngs_modulus_gpa": 144.48, "mean_coordination": 5.053, "mean_bond_length_angstrom": 1.958, "formation_energy_ev_per_atom": -3.086, "bulk_modulus_gpa": 115.604, "shear_modulus_gpa": 55.926, "failures": [], "structure_from_the_learned_potential": {"cubic_cell_side_angstrom": 10.849, "positions_angstrom": {"Al": [[8.487, 7.083, 7.296], [2.15, 1.98, 3.639], [3.71, 0.498, 2.136], [8.06, 6.618, 1.084], [1.656, 5.16, 4.355], [0.385, 10.591, 10.579], [8.176, 4.614, 9.463], [2.593, 8.361, 3.569], [8.634, 3.245, 1.235], [0.468, 1.364, 6.46], [6.956, 0.373, 1.525], [10.834, 3.812, 9.972]], "Hf": [[7.958, 8.491, 4.06], [8.25, 1.33, 9.632], [5.514, 6.393, 8.217], [2.707, 8.402, 9.162], [2.764, 4.967, 9.587], [2.36, 7.003, 1.098], [0.206, 10.664, 3.445], [8.243, 5.187, 4.234], [10.506, 7.288, 9.544], [10.728, 4.671, 6.753], [10.702, 7.104, 3.213], [5.052, 8.567, 1.726], [4.919, 6.685, 4.378]], "La": [[5.49, 0.817, 5.136], [5.368, 4.858, 1.287]], "N": [[9.184, 7.869, 0.257], [7.556, 2.103, 5.534], [1.625, 6.649, 9.968], [7.989, 10.772, 7.969], [7.894, 3.033, 8.422], [8.672, 6.625, 2.842], [1.434, 3.575, 0.26], [3.828, 7.067, 2.644]], "O": [[7.85, 9.526, 2.184], [3.625, 1.939, 1.006], [3.855, 1.567, 3.67], [9.467, 1.008, 3.646], [3.482, 5.169, 4.666], [1.241, 8.331, 2.234], [10.539, 5.254, 4.531], [10.121, 6.346, 7.59], [3.61, 9.693, 2.846], [1.736, 4.635, 6.05], [0.984, 1.37, 4.784], [7.853, 10.459, 0.023], [5.306, 10.654, 1.41], [9.556, 8.584, 8.129], [1.568, 0.939, 10.489], [0.797, 9.049, 9.917], [4.946, 5.12, 9.646], [7.774, 4.77, 0.479], [1.722, 3.676, 3.161], [4.526, 1.383, 7.698], [8.238, 6.98, 5.472], [1.862, 1.788, 7.378], [0.846, 5.724, 1.932], [10.046, 0.246, 9.334], [10.24, 10.311, 1.217], [7.391, 9.797, 5.506], [5.09, 5.815, 6.313], [5.502, 10.085, 7.177], [1.911, 8.467, 7.289], [10.194, 3.641, 1.912], [8.101, 3.315, 3.102], [3.182, 2.823, 9.385], [3.568, 8.396, 0.29], [7.423, 1.962, 0.712], [9.959, 8.918, 3.822], [6.322, 7.034, 1.014], [3.361, 10.318, 9.061], [7.566, 5.977, 8.518], [10.57, 10.684, 6.783], [3.608, 8.187, 5.191], [3.302, 5.258, 0.702], [6.292, 5.367, 3.695], [10.07, 2.634, 6.749], [6.908, 0.995, 3.23], [0.886, 4.165, 8.503], [3.251, 10.512, 6.354], [1.535, 6.922, 4.299], [7.016, 8.095, 7.493], [4.57, 7.964, 8.687], [3.892, 3.493, 6.798], [9.817, 5.27, 9.94], [8.608, 4.488, 6.208], [6.014, 8.257, 3.621], [1.72, 0.729, 2.432], [3.202, 5.796, 7.776], [1.562, 9.522, 4.67], [9.55, 2.699, 10.478]], "Si": [[2.488, 9.116, 5.962], [3.253, 2.393, 7.787], [8.118, 1.865, 3.947], [8.35, 2.932, 6.775], [2.45, 2.201, 10.803], [8.851, 9.423, 0.86], [7.054, 9.666, 7.118], [9.603, 10.216, 7.971], [3.484, 5.009, 6.352], [4.118, 10.668, 7.742], [0.844, 4.086, 1.781]]}}, "structure_relaxed_by_dft": {"cubic_cell_side_angstrom": 10.833, "positions_angstrom": {"Al": [[8.47, 7.068, 7.286], [2.132, 1.984, 3.635], [3.696, 0.498, 2.132], [8.042, 6.604, 1.09], [1.654, 5.159, 4.353], [0.387, 10.573, 10.561], [8.161, 4.61, 9.452], [2.598, 8.353, 3.563], [8.617, 3.237, 1.242], [0.467, 1.354, 6.447], [6.945, 0.366, 1.534], [10.822, 3.788, 9.943]], "Hf": [[7.949, 8.48, 4.06], [8.236, 1.329, 9.636], [5.514, 6.39, 8.198], [2.7, 8.387, 9.152], [2.775, 4.962, 9.565], [2.355, 6.993, 1.1], [0.205, 10.633, 3.415], [8.216, 5.167, 4.236], [10.489, 7.261, 9.523], [10.719, 4.659, 6.739], [10.686, 7.095, 3.202], [5.046, 8.566, 1.713], [4.927, 6.697, 4.374]], "La": [[5.464, 0.847, 5.149], [5.348, 4.856, 1.326]], "N": [[9.177, 7.844, 0.277], [7.554, 2.109, 5.521], [1.635, 6.638, 9.937], [7.971, 10.758, 7.958], [7.885, 3.036, 8.417], [8.647, 6.617, 2.851], [1.438, 3.574, 0.257], [3.823, 7.056, 2.639]], "O": [[7.833, 9.522, 2.185], [3.632, 1.951, 1.008], [3.839, 1.57, 3.674], [9.445, 0.999, 3.613], [3.484, 5.17, 4.642], [1.241, 8.339, 2.235], [10.531, 5.25, 4.529], [10.106, 6.33, 7.577], [3.612, 9.68, 2.847], [1.749, 4.617, 6.038], [0.962, 1.367, 4.768], [7.833, 10.433, 0.021], [5.29, 10.644, 1.394], [9.531, 8.566, 8.129], [1.566, 0.94, 10.474], [0.79, 9.022, 9.913], [4.945, 5.118, 9.628], [7.764, 4.761, 0.485], [1.721, 3.685, 3.15], [4.536, 1.377, 7.697], [8.214, 6.967, 5.466], [1.867, 1.784, 7.356], [0.809, 5.727, 1.894], [10.026, 0.243, 9.326], [10.223, 10.297, 1.211], [7.374, 9.781, 5.5], [5.112, 5.8, 6.285], [5.478, 10.055, 7.157], [1.893, 8.451, 7.281], [10.182, 3.609, 1.919], [8.086, 3.312, 3.095], [3.185, 2.819, 9.367], [3.564, 8.385, 0.286], [7.415, 1.95, 0.727], [9.94, 8.906, 3.822], [6.315, 7.04, 1.006], [3.345, 10.311, 9.061], [7.563, 5.976, 8.516], [10.56, 10.655, 6.773], [3.604, 8.18, 5.193], [3.291, 5.242, 0.701], [6.274, 5.343, 3.676], [10.056, 2.622, 6.746], [6.876, 0.999, 3.233], [0.897, 4.155, 8.484], [3.234, 10.507, 6.348], [1.542, 6.918, 4.282], [6.994, 8.075, 7.482], [4.561, 7.957, 8.667], [3.906, 3.478, 6.77], [9.812, 5.25, 9.927], [8.6, 4.489, 6.209], [6.007, 8.25, 3.607], [1.727, 0.73, 2.419], [3.224, 5.786, 7.747], [1.557, 9.512, 4.655], [9.543, 2.678, 10.466]], "Si": [[2.472, 9.108, 5.955], [3.26, 2.388, 7.77], [8.104, 1.859, 3.939], [8.337, 2.93, 6.772], [2.452, 2.202, 10.788], [8.835, 9.401, 0.858], [7.034, 9.65, 7.112], [9.58, 10.201, 7.961], [3.499, 4.998, 6.321], [4.105, 10.646, 7.739], [0.838, 4.086, 1.772]]}}, "run_times": ["melt and quench on the learned potential PET-MAD-S 1.6 (with VASP's single points, to correct its pressure), 6 runs (97 to 103 atoms): 7,756 to 8,860 s each on 4 vCPUs (AMD EPYC).", "r²SCAN+rVV10 relaxation in VASP, 6 runs (97 to 103 atoms): 274 to 417 s each on 16 vCPUs (AMD EPYC, Intel Xeon).", "r²SCAN response to a field in VASP, 4 runs (100 atoms): 1,355 to 2,287 s each on 16 vCPUs (AMD EPYC, Intel Xeon).", "r²SCAN+rVV10 force constants in VASP, 4 runs (100 atoms): 507 to 778 s each on 16 vCPUs (AMD EPYC, Intel Xeon).", "r²SCAN+rVV10 elastic constants in VASP, 6 runs (97 to 103 atoms): 923 to 1,635 s each on 16 vCPUs (AMD EPYC, Intel Xeon).", "HSE06 levels in VASP, 4 runs (100 atoms): 213 to 295 s each on 16 vCPUs (AMD EPYC, Intel Xeon).", "r²SCAN optical spectrum in VASP, 4 runs (100 atoms): 550 to 926 s each on 16 vCPUs (AMD EPYC)."]}